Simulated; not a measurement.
{"formula": "Hf0.5Zr0.5O2", "space_group": "Pbca", "property": "random alloy", "of": {"alloy": "Hf1-xZrxO2", "x": 0.5}, "method": {"name": "r²SCAN on a special quasirandom cell of 120 atoms, at 0 K and without the entropy of mixing; the gap is HSE06's without spin–orbit coupling, self-consistent on one k-point, plus what a dense mesh adds in the end members, and with degenerate band edges averaged", "program": "The DFT code, and icet 4.0 for the arrangement", "known_error": "In our tests on crystals other than halides to which it gave 4 to 6 eV, HSE06 missed 14 measured band gaps by 0.4 eV on average, nearly always too narrow, and 28 edges of absorption by as much, either way; in 15 alloys, mostly of tetrahedral semiconductors, its bowing was 0.2 eV off on average."}, "notes": ["A point with no name holds a band edge of an end member, and in the alloy may lie on a valley's slope.", "The distances are means over each shared site's 7 nearest atoms.", "The formation energy is relative to hcp Hf, ω-Zr (lower in r²SCAN than its usual form) and O₂ molecules.", "Coordinates of k are in the reciprocal axes of the conventional cell."], "values": {"band_gap_eV": 5.58, "band_gap_with_spin_orbit_eV": 5.57, "gap_type": "indirect", "valence_top_at": "Γ", "conduction_bottom_at": "near k = (0.36, 0, 0.19)", "least_direct_gap_eV": 5.78, "gaps_to_the_conduction_edge_at_other_points_eV": {"near k = (0.37, 0, 0)": 5.61}, "bowing_at_this_x_eV": 0.36, "end_members_gaps_in_this_structure_eV": {"HfO2": 5.97, "ZrO2": 5.38}, "mixing_energy_meV_per_atom": 0.4, "interaction_parameter_eV_per_shared_site": 0.005, "formation_energy_eV_per_atom": -3.757, "density_g_per_cm3": 8.27, "volume_Å3_per_atom": 11.17, "volume_above_vegards_law_percent": 0.0, "mean_nearest_neighbour_distances_Å": {"Hf–O": 2.15, "Zr–O": 2.16}}, "structure": {"cell": {"a": 5.081, "b": 10.053, "c": 5.25}, "sites": [[{"Hf": 0.5, "Zr": 0.5}, "8c", 0.2462, 0.1155, 0.0346], ["O", "8c", 0.0022, 0.0225, 0.7387], ["O", "8c", 0.1275, 0.7103, 0.3742]], "relaxed_in": "r²SCAN", "starting_structure": "one between the relaxed HfO2 and ZrO2, both begun in the structure of HfO2, which is a measured one from the Crystallography Open Database"}, "ground_state": {"method": "r²SCAN", "program": "dft", "energy_above_hull_meV_per_atom": 15}, "notes_on_the_results": {"notes": ["Among measured and predicted phases the hull is of HfO2 (P2_1/c) and ZrO2 (P2_1/c), and lies 15 meV per atom below the end members in this structure, from which the mixing energy is taken.", "The structure is the supercell's average, in HfO2's symmetry, and the atoms lie up to 0.02 Å from its sites. A learned potential took the relaxation's first steps, and DFT finished it.", "Another structure of this formula, one from the Materials Project in space group I4_1md, lies 23 meV per atom above the crystal."]}, "run_times": {"this_property": ["r²SCAN single point, 7 runs (24 atoms): from 9 s (24 k-points) to 52 s (144 k-points) on 4 vCPUs, summing to 2.7 min.", "r²SCAN relaxation (24 atoms, 48 k-points, 5 steps): 20 s on 4 vCPUs (Intel Xeon 6975P-C).", "r²SCAN relaxation, 2 runs (5 steps): 6 s (24 atoms, 48 k-points) and 98 s (120 atoms, 2×2×2 k-mesh) on 16 vCPUs (AMD EPYC).", "r²SCAN single point with band energies, 5 runs (24 atoms): from 7 s (5 k-points, bands at 3 k-points) to 40 s (48 k-points, bands at 76 k-points) on 4 vCPUs, summing to 79 s.", "r²SCAN single point with band energies, 3 runs: from 11 s (24 atoms, 48 k-points, bands at 38 k-points) to 35 s (120 atoms, 1 k-point, bands at 4 k-points) on 16 vCPUs, summing to 57 s.", "r²SCAN+SOC single point with band energies (24 atoms, 24 k-points, bands at 15 k-points): 31 s on 16 vCPUs (AMD EPYC).", "r²SCAN+SOC single point with band energies, 2 runs (24 atoms, 5 k-points, bands at 3 k-points): 19 to 22 s each on 4 vCPUs (AMD EPYC).", "The learned potential PET-MAD, first guess at the structure, which DFT may not use (24 atoms): 18 s on 4 vCPUs (AMD EPYC).", "The learned potential PET-MAD, relaxations of the shaken end members, with the choice of their supercell (120 atoms): 36 s on 4 vCPUs (AMD EPYC).", "HSE06 single point with band energies, 4 runs (24 atoms, bands at 3 k-points): from 23 s (18 k-points) to 45 s (5 k-points) on 16 vCPUs (AMD EPYC), summing to 2.1 min.", "icet and the learned potential PET-MAD, search for a special quasirandom structure, and its relaxation to start DFT from (120 atoms): 27 s on 4 vCPUs (AMD EPYC).", "HSE06 single point with unfolded bands (120 atoms, 1 k-point, bands at 3 k-points): 40 min on 16 vCPUs (AMD EPYC).", "Together these used 13 vCPU-hours.", "Of these, the runs added for a random alloy's supercell (methods run: r²SCAN, a learned potential, HSE06, r²SCAN+SOC) used 12 vCPU-hours.", "A calculation may also rest on runs that weren't added for it.", "Its runs, timed or not, include those on its pure end members."]}}